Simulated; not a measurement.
{"material": "amorphous Hf₄₉Si₂₆La₂₅ oxide", "family": "amorphous high-κ oxides", "design": {"base": "Hf", "second": "Si", "second_percent": 26, "third": "La", "third_percent": 25, "fourth": null, "fourth_percent": 0, "nitrogen": 0}, "nominal_atomic_percent": {"Hf": 17.04, "La": 8.7, "O": 65.22, "Si": 9.04}, "method": "One cell of this glass, which learned potentials quenched from the melt and DFT then relaxed. One cell's values scatter about the glass's. Springs kept the hot anions from pairing. So fast a quench leaves more disorder than a real glass has, and the composition may really crystallise or unmix. VASP then calculated the cells in r²SCAN+rVV10 at one k-point, without spin. A learned potential proposes how the ions follow a strain or a field, and directions in which it slides are pinned. That can leave one cell's modulus a fifth too high. The moduli are Voigt's averages, an upper bound. Neighbours are counted within 1.32 times the cation's usual distance to its three nearest anions, and their means are over the cations. The mean bond length averages each kind of bond's median. The formation energy is from the elements' crystals and molecules, with no correction. The electrons' responses are plain r²SCAN's. The spectrum is of independent electrons on a finer mesh, with the empty bands raised by HSE06's shift. Tauc's line is fitted where α is 30,000 to 200,000 per cm, and no gap is given where it ends well below the cells' lowest transitions. The index is at 633 nm, from ε∞ in a finite field, with that spectrum's dispersion.", "check_against_measurements": {"summary": "Against measurements on dense films and bulk glasses of oxides and oxynitrides, this method's mean error, and its root-mean-square error in a change, were: density 1% low and 5% (45 cases); Young's modulus 18% low and 21% (29 cases); index 1% high and 3% (34 cases); dielectric constant κ 3% low and 37% (76 cases); Tauc gap 13% low and 23% (31 cases, and 1 with no value). Over amorphous materials of all sorts, they were 1% high and 2% for 50 bond lengths, and 1% high and 13% for 53 coordination numbers. No formation energy or thermal conductivity was compared.", "properties": {"density": {"bar": "met", "least_change_taken_as_resolved": "12%"}, "Young's modulus": {"bar": "missed, with an error in a change of 21% (23% among films), against a bar of 11% and 64% for predicting no change", "least_change_taken_as_resolved": "26%"}, "refractive index": {"bar": "missed, with an error in a change of 4.1% among films, against a bar of 3.5% and 19% for predicting no change", "least_change_taken_as_resolved": "7%"}, "dielectric constant κ": {"bar": "missed, with an error in a change of 37% (45% among films), against a bar of 15% and 90% for predicting no change", "least_change_taken_as_resolved": "57%"}, "Tauc gap": {"bar": "missed, with an error in a change of 23%, against a bar of 9% and 39% for predicting no change", "least_change_taken_as_resolved": "26%"}, "mean bond length": {"bar": "missed, with an error in a change of 2.7% among films, against a bar of 2% and 22% for predicting no change", "least_change_taken_as_resolved": "4%"}, "mean coordination number": {"bar": "missed, with an error in a change of 13% (15% among films), against a bar of 10% and 69% for predicting no change", "least_change_taken_as_resolved": "17%"}}}, "atoms_in_the_cell": {"Hf": 17, "La": 8, "O": 64, "Si": 9}, "density_g_per_cm3": 7.001, "youngs_modulus_gpa": 98.54, "mean_coordination": 5.941, "mean_bond_length_angstrom": 2.134, "formation_energy_ev_per_atom": -3.56, "bulk_modulus_gpa": 98.858, "shear_modulus_gpa": 36.937, "failures": [], "structure_from_the_learned_potential": {"cubic_cell_side_angstrom": 10.895, "positions_angstrom": {"Hf": [[0.936, 3.296, 7.583], [3.578, 3.171, 0.495], [6.56, 2.022, 1.597], [7.006, 10.088, 3.21], [7.784, 8.746, 6.775], [5.342, 2.104, 4.888], [10.726, 8.278, 1.99], [4.94, 10.099, 6.496], [6.194, 5.478, 0.069], [5.38, 7.432, 8.512], [2.517, 0.314, 9.319], [6.79, 5.683, 6.201], [0.867, 0.841, 1.883], [9.56, 4.352, 1.917], [1.799, 3.063, 3.93], [10.177, 10.757, 8.083], [8.298, 2.551, 9.906]], "La": [[9.233, 6.23, 9.126], [2.371, 5.863, 9.137], [3.578, 7.897, 1.27], [7.759, 9.657, 10.47], [1.971, 10.316, 5.025], [5.041, 3.268, 8.236], [10.545, 6.017, 5.508], [4.985, 5.133, 3.328]], "O": [[0.832, 4.722, 3.247], [0.106, 5.576, 0.961], [5.901, 1.192, 6.811], [6.807, 3.389, 3.552], [7.406, 0.122, 1.409], [3.765, 6.241, 4.828], [0.821, 3.465, 5.653], [3.602, 1.949, 9.685], [7.011, 6.369, 4.09], [6.143, 9.385, 8.192], [1.467, 7.167, 2.62], [1.78, 3.787, 10.37], [0.933, 1.223, 7.979], [8.418, 6.684, 7.035], [4.524, 1.409, 1.304], [8.29, 2.979, 1.097], [9.445, 3.409, 3.629], [9.765, 8.239, 10.887], [4.009, 0.602, 5.28], [10.67, 10.43, 6.029], [8.399, 4.544, 5.598], [7.789, 4.563, 9.971], [10.584, 10.235, 1.547], [1.173, 1.248, 10.734], [6.078, 1.007, 3.4], [2.86, 5.277, 1.492], [9.101, 8.967, 8.379], [8.322, 0.048, 7.032], [7.861, 5.624, 1.618], [6.866, 7.231, 9.986], [9.578, 6.622, 3.076], [5.714, 3.912, 5.918], [0.707, 9.844, 9.289], [4.03, 7.346, 9.991], [2.572, 10.65, 2.353], [8.833, 10.604, 3.892], [5.992, 5.522, 8.067], [9.091, 0.618, 9.604], [4.492, 4.609, 10.091], [3.694, 8.792, 5.507], [7.822, 1.977, 5.344], [7.801, 2.58, 7.913], [0.018, 5.079, 7.691], [5.417, 3.791, 1.332], [1.514, 7.32, 5.842], [0.91, 1.281, 3.857], [10.385, 3.096, 9.485], [3.399, 10.417, 7.765], [3.485, 10.249, 10.884], [3.764, 3.132, 4.217], [7.778, 8.335, 2.316], [2.762, 3.927, 7.74], [6.514, 1.901, 10.382], [2.289, 2.583, 1.976], [5.417, 6.577, 1.549], [10.755, 2.766, 1.223], [6.57, 9.783, 5.248], [0.495, 7.245, 9.098], [0.191, 9.172, 3.829], [3.609, 7.002, 7.431], [9.139, 8.417, 5.328], [5.014, 9.72, 2.093], [6.088, 7.584, 6.502], [1.309, 8.326, 0.468]], "Si": [[1.374, 5.654, 2.016], [8.127, 3.361, 4.537], [7.538, 1.425, 6.842], [3.961, 10.805, 1.466], [0.565, 2.774, 10.65], [9.866, 9.748, 4.756], [7.942, 6.795, 2.818], [3.132, 7.264, 5.882], [0.328, 8.478, 10.092]]}}, "structure_relaxed_by_dft": {"cubic_cell_side_angstrom": 10.875, "positions_angstrom": {"Hf": [[0.933, 3.292, 7.555], [3.568, 3.163, 0.494], [6.539, 2.027, 1.599], [6.986, 10.079, 3.205], [7.79, 8.726, 6.771], [5.323, 2.098, 4.883], [10.7, 8.251, 1.986], [4.94, 10.066, 6.481], [6.167, 5.485, 0.072], [5.382, 7.438, 8.509], [2.518, 0.3, 9.297], [6.776, 5.675, 6.203], [0.835, 0.824, 1.877], [9.549, 4.347, 1.916], [1.791, 3.05, 3.906], [10.167, 10.741, 8.074], [8.281, 2.546, 9.903]], "La": [[9.235, 6.21, 9.13], [2.385, 5.842, 9.105], [3.571, 7.881, 1.297], [7.766, 9.635, 10.466], [1.969, 10.292, 5.057], [5.057, 3.253, 8.244], [10.54, 6.01, 5.503], [4.977, 5.116, 3.34]], "O": [[0.793, 4.691, 3.207], [0.097, 5.577, 0.936], [5.882, 1.184, 6.808], [6.789, 3.382, 3.544], [7.388, 0.132, 1.404], [3.738, 6.2, 4.851], [0.811, 3.487, 5.628], [3.591, 1.933, 9.665], [6.995, 6.364, 4.097], [6.143, 9.384, 8.179], [1.464, 7.141, 2.631], [1.776, 3.775, 10.344], [0.937, 1.22, 7.953], [8.411, 6.674, 7.028], [4.506, 1.409, 1.308], [8.271, 2.968, 1.099], [9.427, 3.382, 3.616], [9.758, 8.197, 10.857], [4.002, 0.593, 5.273], [10.64, 10.412, 6.024], [8.384, 4.535, 5.592], [7.765, 4.56, 9.968], [10.533, 10.2, 1.512], [1.171, 1.232, 10.707], [6.062, 1.008, 3.392], [2.858, 5.257, 1.49], [9.112, 8.949, 8.37], [8.306, 0.048, 7.032], [7.834, 5.606, 1.617], [6.884, 7.235, 9.962], [9.557, 6.597, 3.073], [5.704, 3.912, 5.895], [0.708, 9.836, 9.286], [4.068, 7.286, 10.013], [2.547, 10.612, 2.322], [8.812, 10.61, 3.879], [5.971, 5.52, 8.068], [9.072, 0.626, 9.589], [4.473, 4.588, 10.073], [3.721, 8.771, 5.441], [7.793, 1.969, 5.337], [7.78, 2.587, 7.906], [0.046, 5.079, 7.694], [5.408, 3.798, 1.328], [1.507, 7.373, 5.831], [0.908, 1.27, 3.85], [10.357, 3.09, 9.456], [3.357, 10.362, 7.72], [3.497, 10.217, 10.846], [3.753, 3.123, 4.184], [7.772, 8.325, 2.309], [2.764, 3.911, 7.716], [6.478, 1.917, 10.356], [2.258, 2.574, 1.959], [5.419, 6.575, 1.574], [10.719, 2.754, 1.21], [6.569, 9.765, 5.238], [0.525, 7.236, 9.07], [0.191, 9.174, 3.804], [3.607, 7.051, 7.427], [9.124, 8.41, 5.304], [5.008, 9.707, 2.097], [6.082, 7.582, 6.499], [1.319, 8.3, 0.476]], "Si": [[1.366, 5.638, 2.0], [8.111, 3.35, 4.528], [7.516, 1.422, 6.839], [3.947, 10.782, 1.459], [0.562, 2.76, 10.621], [9.847, 9.747, 4.735], [7.917, 6.779, 2.813], [3.125, 7.272, 5.87], [0.343, 8.459, 10.074]]}}, "run_times": ["melt and quench on the learned potential PET-MAD-S 1.6 (with VASP's single points, to correct its pressure), 6 runs (98 to 103 atoms): 5,070 to 8,109 s each on 4 vCPUs (AMD EPYC).", "r²SCAN+rVV10 relaxation in VASP, 6 runs (98 to 103 atoms): 339 to 1,768 s each on 16 vCPUs (AMD EPYC, Intel Xeon).", "r²SCAN response to a field in VASP, 4 runs (98 to 103 atoms): 2,153 to 2,302 s each on 16 vCPUs (AMD EPYC).", "r²SCAN+rVV10 force constants in VASP, 4 runs (98 to 103 atoms): 996 to 1,508 s each on 16 vCPUs (AMD EPYC).", "r²SCAN+rVV10 elastic constants in VASP, 6 runs (98 to 103 atoms): 1,143 to 2,001 s each on 16 vCPUs (AMD EPYC, Intel Xeon).", "HSE06 levels in VASP, 4 runs (98 to 103 atoms): 306 to 403 s each on 16 vCPUs (AMD EPYC).", "r²SCAN optical spectrum in VASP, 4 runs (98 to 103 atoms): 802 to 1,250 s each on 16 vCPUs (AMD EPYC, Intel Xeon)."]}